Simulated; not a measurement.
{"property": "local vibrational modes of a defect", "host": "bulk hexagonal BN", "formula": "BN", "defect": "O on a site of N paired with O on a site of N", "symbol": "O_N–O_N", "charge": "0", "space_group_of_the_host": "P6_3/mmc", "series": ["Local modes of O on a site of N paired with another defect, in bulk hexagonal BN", "Local modes of O_N–O_N in bulk hexagonal BN, by charge", "Local modes of O_N–O_N(0) across hosts"], "method": "Every value is calculated by DFT, and not measured, in the plane-wave PAW program VASP 6.6.1, and is in the meta-GGA r²SCAN unless it's under another method's name. The cell has 96 sites, on the measured lattice (Wyckoff, Crystal Structures, volume 1, 1963), with one mean-value k-point, a cutoff of 500 eV and the PAW files B_GW, N_GW_new and O_GW_new. Each run began with a rough one in PBEsol. The form and spin that it starts from were the lowest at this charge in HSE06, in a search of many sites, shapes and spins in our DFT code, on an earlier build, in which this charge is stable for some Fermi levels. That leaves out states whose carrier spreads into the host's bands. Such a search misses a lower form in about 4% of cases. r²SCAN relaxed that start, and moved each light atom (O#2 and O#1) by ±0.02 Å along three axes. The other force constants began as the perfect supercell's in r²SCAN, with guessed springs for new bonds. Those that a local mode needs were then calculated, by further moves along it, until at least 95% of it lay along calculated moves. That analysis is by our own code. To compare methods, the screened hybrid HSE06 and the GGAs PBEsol and RPBE were each set to relax the defect in that cell, and to move one light atom there along its stiffest axis. All keep that one lattice. Each method's own would change its values. There is no dispersion term, spin–orbit coupling, temperature or zero-point expansion of the lattice.", "lab_check": "For modes of heavier atoms, r²SCAN passed a check against 45 measured lines in semiconductors, with none in an oxide. It found no mode for one. Its harmonic values of the rest were 2.0% off on average and 9% at worst, and its changes between defects in one host were 8% off, with the right sign in 269 of the 270 that were over 3%. HSE06 was about 2% off, and PBEsol and RPBE 3 to 4% too low. Over both H and heavier atoms, 45 isotope shifts were 4.6% off. Most of the measured lines were read in abstracts, reviews and tables, and no mode in a gap of the host's bands was among them.", "known_error": "In 95 defects in oxides, nitrides and other crystals with wide gaps, a cell of about twice this size changed local modes by 0.5% on average and 2.6% at most, but for one that relaxed otherwise. A 2×2×2 k-mesh changed those of about 120 defects by 0.2% on average and 3% at most. Harder PAW files at 950 eV changed 115 defects' modes by 0.5% on average and 7% at most. Moving every atom changed three defects' by at most 0.2%. A mode near a band's edge can count as local in one cell and not in another, and one can be missed if it's weakly localised, above all in a gap, or if it lies mostly on a displaced neighbour. Under 1,000 cm⁻¹ HSE06's values, which come from its forces, are now and then rough. ", "definitions": "A local mode here lies outside the perfect crystal's phonon bands (over 1% above their top, or in a gap and 2.5% clear of them), and has at least 30% of its kinetic energy on the light atoms and their neighbours. The defect's other atoms may have modes of their own, which are given apart, and only where they were calculated and lie over 2% above the bands. The point group is that of the atoms within about 3 Å of the defect, to 0.05 Å. Modes that it makes degenerate are given as one, at their mean, since the cell's shape and its k-points can split them, and can lower the point group too. Wavenumbers are harmonic unless they're called anharmonic, and are for each element's commonest isotope. Whether a mode shows in infrared absorption or Raman scattering isn't calculated. A light atom's force constants and own wavenumbers are with every other atom held, along its three principal axes, and aren't lines of a spectrum. Its quartiles are those of the wavenumbers among which its kinetic energy along that axis is shared once all atoms move. Inside the host's bands these are rough, since they rest mostly on the perfect crystal's force constants, and are no sharp lines. A small v is a vacancy.", "structure_in_r²SCAN": {"shape": "One O lies between the sites, with 2 B at 1.36 to 1.41 Å. One O lies 0.38 Å from a 3-fold site of N, with 2 B at 1.38 Å. Those two atoms are 2.47 Å apart. Of the host's other atoms, these have drawn together: B–B from 2.50 to 1.70 Å.", "point_group": "C1", "atoms_Å": {"O#1": "0.000 0.000 0.000", "O#2": "-0.906 -1.920 1.264", "B#3": "0.987 -0.427 0.841", "B#4": "-0.796 -3.283 1.072", "B#5": "-2.071 -1.193 1.090", "B#6": "-0.870 0.920 0.611"}, "largest_force_left_eV/Å": 0.01}, "electrons_in_r²SCAN": {"net_spin_μB": 0, "least_gap_within_one_spin_at_the_k_point_eV": 3.91, "energies_of_other_net_spins_above_it_unrelaxed_eV": {"2 μB": 3.2}}, "top_of_the_host's_phonon_bands_in_r²SCAN": "1541 cm⁻¹, from the force constants of a perfect cell of 168 sites. Those lack the long-range field of the longest longitudinal optical waves, which may lie higher, or in a gap. Without that field a gap among the optical bands can also close, and a mode in it then isn't listed.", "local_modes": "In r²SCAN none was found about O#2 and O#1, whose motion is shared among the host's own modes, or only weakly localised.", "light_atoms_in_r²SCAN": [{"atom": "O#2", "neighbours_Å": {"B#4": 1.381, "B#5": 1.384}, "angle_between_them_°": 125, "principal_axes": [{"axis": "-0.50 0.87 -0.01", "force_constant_eV/Å²": 53.1, "own_wavenumber_cm⁻¹": 950, "quartiles_cm⁻¹": [550, 970, 1250]}, {"axis": "0.86 0.49 0.12", "force_constant_eV/Å²": 28.1, "own_wavenumber_cm⁻¹": 691, "quartiles_cm⁻¹": [460, 600, 790]}, {"axis": "-0.11 -0.05 0.99", "force_constant_eV/Å²": 6.3, "own_wavenumber_cm⁻¹": 327, "quartiles_cm⁻¹": [130, 220, 320]}]}, {"atom": "O#1", "neighbours_Å": {"B#3": 1.365, "B#6": 1.406}, "angle_between_them_°": 113, "principal_axes": [{"axis": "-0.86 0.44 -0.25", "force_constant_eV/Å²": 46.5, "own_wavenumber_cm⁻¹": 889, "quartiles_cm⁻¹": [480, 740, 1080]}, {"axis": "-0.02 0.47 0.88", "force_constant_eV/Å²": 24.4, "own_wavenumber_cm⁻¹": 644, "quartiles_cm⁻¹": [290, 380, 830]}, {"axis": "0.51 0.77 -0.39", "force_constant_eV/Å²": 10.4, "own_wavenumber_cm⁻¹": 420, "quartiles_cm⁻¹": [320, 380, 460]}]}], "own_wavenumber_of_O#2_along_its_stiffest_axis": {"by_method_cm⁻¹": {"r²SCAN": 950, "HSE06": 967, "PBEsol": 940, "RPBE": 934}, "methods'_range_as_%_of_their_mean": 3.5}, "bonds_by_method_Å": {"mean from O#2 to B#4 and B#5": {"r²SCAN": 1.382, "HSE06": 1.378, "PBEsol": 1.386, "RPBE": 1.39}, "mean from O#1 to B#3 and B#6": {"r²SCAN": 1.385, "HSE06": 1.379, "PBEsol": 1.392, "RPBE": 1.397}}, "host_crystal": {"primitive_cell_Å": ["2.5040 0.0000 0.0000", "-1.2520 2.1685 0.0000", "0.0000 0.0000 6.6610"], "supercell_matrices": {"96 sites": [[3, 0, 1], [-3, 0, 1], [-2, -4, -1]]}}, "run_times": ["r²SCAN relaxation, force constants and local modes, in VASP, in the small cell (96 atoms): 1,406 s on 16 vCPUs (AMD EPYC).", "HSE06 relaxation and displacements, in VASP, in the small cell (96 atoms): 2,750 s on 16 vCPUs (AMD EPYC).", "PBEsol relaxation and displacements, in VASP, in the small cell (96 atoms): 487 s on 16 vCPUs (AMD EPYC).", "RPBE relaxation and displacements, in VASP, in the small cell (96 atoms): 223 s on 16 vCPUs (Intel Xeon).", "r²SCAN single point at another spin, in VASP, in the small cell (96 atoms): 147 s on 16 vCPUs (AMD EPYC)."]}